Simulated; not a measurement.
{"formula": "LiBa4Pu3O12", "space_group": "C2/m", "property": "magnetic ordering temperature, exchange couplings and magnons", "method": {"name": "r²SCAN+U (U = 1 eV on Pu) fit to collinear orders' energies, with a classical Monte Carlo", "program": "The DFT code and UppASD 6.0.2", "known_error": "Our tests had too few crystals with such spins to give its error."}, "notes": ["These values belong to the calculated collinear order, which may well not be the real one, and another order would have others.", "The couplings are from the energies of collinear orders, with the relaxed crystal held. 25 runs were made, in cells of up to 40 atoms. The k-meshes have 16 to 27 points.", "The Curie–Weiss temperature is much rougher than an ordering temperature, and can have the wrong sign where couplings compete.", "With the same couplings, quantum spins S would have mean-field and Curie–Weiss temperatures (S + 1)/S times as large as these classical ones.", "With a U the couplings and magnons may still be too strong. Classical spins order too low, which can hide that in the temperature.", "An element's sites are numbered as they come in the structure.", "The remaining notes are on the crystal's structure and ground state.", "An order of f orbitals can distort a crystal far more here than it really does.", "r²SCAN+U can choose the wrong magnetic order, or give one to a crystal that really has none."], "caution": "The crystal's structure or ground state is in some doubt; see the notes after the results.", "structure": {"cell": {"a": 8.625, "b": 12.278, "c": 7.475, "beta": 125.13}, "sites": [["Li", "2a", 0, 0, 0], ["Ba", "2c", 0, 0, 0.5], ["Ba", "2d", 0, 0.5, 0.5], ["Ba", "4e", 0.25, 0.25, 0], ["Pu", "2b", 0, 0.5, 0], ["Pu", "4f", 0.25, 0.25, 0.5], ["O", "4h", 0, 0.2195, 0.5], ["O", "4i", 0.2436, 0, 0.9477], ["O", "8j", 0.0868, 0.3732, 0.2462], ["O", "8j", 0.1603, 0.1357, 0.2678]], "relaxed_in": "r²SCAN+U (U = 1 eV on Pu)", "starting_structure": "a calculated one from the Alexandria database"}, "values": {"curie_temperature_K": null}, "ground_state": {"method": "r²SCAN+U", "program": "dft", "energy_above_hull_meV_per_atom": 0, "magnetic_order": "ferrimagnetic", "kind_of_order_is_decided_in_this_method": false}, "notes_on_the_results": {"notes": ["Because of the f moments of Pu, none of the figures below is given as a value.", "They are fitted to E = −Σ J e·e over pairs of unit vectors, so a positive J favours parallel spins. There are 16 couplings, out to 8.7 Å, which take in those of longer bonds. Of the couplings, 6 are too small to tell from none, and taken as none. The fit has no separate term for 2 bonds within that reach, the shortest at 8.66 Å, so their couplings are either missing or taken in by others. The fit misses the energies by 0.07 meV per spin, where those energies span 7.0 meV per spin. The spins are Pu2 3.0 and Pu1 3.0 μB, by the orders' net moments. Spin–orbit coupling is left out, and the functional describes the f moments of Pu badly, so what follows may be far from the truth.", "The chief couplings in meV, each with the first atom's number of such neighbours and how their spins lie: Pu2–Pu2 +1.40 (2 at 4.31 Å, parallel), −0.13 (2 at 6.11 Å, parallel), −0.25 (2 at 6.14 Å, parallel), −0.11 (2 at 7.50 Å, parallel), −0.10 (2 at 7.50 Å, parallel), +0.43 (2 at 8.62 Å, parallel), +0.28 (2 at 8.66 Å, parallel); Pu2–Pu1 −1.95 (2 at 4.33 Å, opposed), −0.36 (2 at 6.11 Å, opposed), −0.29 (2 at 6.11 Å, opposed).", "All of one atom's couplings add up to: Pu2 +8.28, Pu1 +10.4 meV. In such a sum each counts as positive where it favours this order. In the model, parallel spins lie 6.9 meV per spin above this order, with the structure held.", "In the model this order is stable against every small turn, so no spiral, canting or other order lies lower.", "In a classical Monte Carlo (UppASD) it orders at 25 K, against 35 K in mean field. The Curie–Weiss temperature is −19 K for these classical spins. In a ferrimagnet the Curie–Weiss temperature describes only the susceptibility far above the transition, and says little about the transition itself.", "Magnons, by UppASD's linear spin-wave theory without anisotropy: their band is 7.4 meV wide, and the stiffness D of ħω = Dq² is 75 meV Å², the geometric mean of three principal values that run from 61 to 100. That is an exchange stiffness A of 0.28 pJ/m.", "The remaining notes are on the crystal's structure and ground state.", "The crystal's relaxation began in space group Im-3m with 20 atoms in the primitive cell, and didn't keep that symmetry.", "The ground state's moments on plutonium are the spins alone, without the orbital moments that spin–orbit coupling brings. The real moments on plutonium, and their order, may be quite different, or they may vanish.", "The magnetic order is undecided, since most of the net moment is that of Pu spins, alone or in chains or layers, on which the other spins' couplings largely cancel, and no order was obtained that differs only in that these alternate.", "The pattern of the opposed spins is in doubt, since the order that was lowest in rougher runs seems to lack a change of structure by which the ground state gained."]}, "run_times": {"this_property": ["r²SCAN+U single point, 2 runs (20 atoms, 3×3×3 k-mesh, spin-polarised): 96 s to 2.0 min each on 4 vCPUs (Intel Xeon).", "r²SCAN+U single point, 23 runs (spin-polarised): from 78 s (20 atoms, 3×3×3 k-mesh) to 7.3 min (40 atoms, 18 k-points) on 16 vCPUs (Intel Xeon), summing to 72 min.", "UppASD, classical Heisenberg Monte Carlo temperature scan with the model's ground state and spin waves (3 spins and 26 couplings per cell, supercells of some thousands of spins): 22 s on 16 vCPUs (AMD EPYC).", "Together these used 20 vCPU-hours."]}}